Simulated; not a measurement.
{"formula": "Hf2Pd", "space_group": "Fd-3m", "property": "orbital make-up of the electronic states", "method": {"name": "r²SCAN, with Löwdin's projections of the states", "program": "our DFT code", "known_error": "In our tests on 61 crystals, our DFT code and VASP agreed within 0.05 eV on a centre and 1 point on a share nine times in ten, but another choice of orbitals often changes a share by 10 to 60% of itself, and typically moves a centre by 0.1 eV, or by 0.3 for an early metal's d and 0.7 for a metal's p."}, "notes": ["Our DFT code projects the states on free atoms' orbitals, made orthogonal by Löwdin's method, and our own script averages over energy, so counts and shares are approximate.", "A shell's centre is the mean energy of the middle 80% of its filled states, over all its element's atoms, and its marks are the means around their 10% and 90% points. Its count includes its share of the bonds, so a formally empty shell has one too.", "Energies are from the Fermi level, and states are counted down to −12 eV, or −17 for Hf 5d. A shell may have gaps between its marks, so its centre is a mean and needn't be a level. Weight in a distant band can pull a mark far out, and the centre too.", "Densities of states are of both spins, and are converged to about 5%, except beside narrow peaks and in dips. Those at the Fermi level are averaged over about 0.1 eV, so beside a steep edge they take in its tail.", "The rest of the states lies in shells that aren't named, such as most elements' outer s, or in no orbital, as between the atoms. Most metals' empty p shells aren't projected on, so their neighbours' counts and shares take in part of that weight.", "These states are calculated without spin–orbit coupling, which would split Hf 5d.", "The remaining notes are on the crystal's structure and ground state.", "A real form can lie above another if it is made at high pressure or temperature. DFT can also misrank two forms, as r²SCAN puts rutile above anatase, and hcp Co above bcc."], "structure": {"origin_choice": 2, "cell": {"a": 12.411}, "sites": [["Hf", "16c", 0, 0, 0], ["Hf", "48f", 0.439, 0.125, 0.125], ["Pd", "32e", 0.2196, 0.2196, 0.2196]], "relaxed_in": "r²SCAN", "starting_structure": "a calculated one from the Materials Project"}, "values": {"filled_shells": {"Hf 5d": {"electrons_per_atom": 2.9, "centre_eV": -2.11, "lower_mark_eV": -4.8, "upper_mark_eV": -0.3}, "Pd 4d": {"electrons_per_atom": 9.1, "centre_eV": -4.2, "lower_mark_eV": -5.0, "upper_mark_eV": -2.9}}, "states_at_the_fermi_level_per_eV_per_atom": 1.04, "mean_states_per_eV_per_atom_in_ranges_from_the_fermi_level": {"−1.5 to 0 eV": 0.74, "−0.3 to 0 eV": 0.95, "0 to 0.3 eV": 0.52, "0 to 1.5 eV": 1.06}, "shares_at_the_fermi_level_percent": {"Hf 5d": 78, "Pd 4d": 9, "the rest": 14}, "states_at_the_fermi_level_per_eV_per_atom_of_its_element": {"Hf 5d": 1.21, "Pd 4d": 0.27}}, "ground_state": {"method": "r²SCAN", "program": "our DFT code", "energy_above_hull_meV_per_atom": 68, "magnetic_order": "none"}, "notes_on_the_results": {"notes": ["Within 1.5 eV of the Fermi level the density of states, per eV and atom and averaged over about 0.1 eV, is highest (1.67) at +0.65 eV. It stays above half of that from +0.28 to +0.83 eV. Within 1.5 eV of the Fermi level it is lowest (0.24) at −1.40 eV.", "The remaining notes are on the crystal's structure and ground state.", "The crystal lies 68 meV per atom above another structure of this formula, a measured one (COD 1522586) in space group I4/mmm."]}, "run_times": {"this_property": ["Our DFT code, r²SCAN single point with density of states (24 atoms, 5×5×5 k-mesh, 9×9×9 k-mesh for the density of states): 50 s on 16 vCPUs (AMD EPYC)."]}}